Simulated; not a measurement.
{"formula": "BiZnO3", "space_group": "R3", "property": "dielectric response", "method": {"name": "r²SCAN perturbation theory, at 0 K", "program": "dft", "known_error": "In our tests of r²SCAN on salts of Pb or Bi, without spin–orbit coupling, the static permittivity was typically 17% from the measured one and up to 68% (12 crystals), and no electronic permittivity under 10 was compared with a measurement."}, "notes": ["r²SCAN can greatly overstate the polar distortion of a salt of Pb or Bi, and the frequencies and the static permittivity may then be well off.", "The indices and the reflectance, at normal incidence, hold well below the gap and above the vibrations, and the polarisability is by Clausius and Mossotti's relation. A single permittivity is a mean over directions, and the single index and the reflectance follow from the mean electronic permittivity. The principal indices are listed lowest first, and the birefringence is their spread.", "Tensors have x along a and y in the plane of a and b, and a Born tensor is that of the atom at its site's listed position, with a row for each direction of the field. An element's sites are numbered in the structure's order.", "The listed frequencies are harmonic, at Γ and transverse, with each degenerate set given once. Stability away from Γ wasn't calculated.", "The static permittivity is for a cell that keeps its shape, so it leaves out any part from a piezoelectric strain.", "The remaining notes are on the crystal's structure and ground state.", "The gap of an oxide of Zn, Cd, In or tetravalent Sn in r²SCAN is often half the real one."], "caution": "Some of these results are doubtful; see the notes after them.", "values": {"static_permittivity": 27.5, "electronic_permittivity": 6.46, "ionic_permittivity": 21.0, "refractive_index": 2.54, "principal_refractive_indices": [2.435, 2.595, 2.595], "birefringence": 0.16, "reflectance_below_the_gap": 0.19, "electronic_polarisability_Å3_per_formula_unit": 9.77, "static_permittivity_tensor": [[29.0, 0, 0], [0, 29.0, 0], [0, 0, 24.4]], "electronic_permittivity_tensor": [[6.73, 0, 0], [0, 6.73, 0], [0, 0, 5.93]], "born_charges_e": [{"site": "Bi1", "mean": 4.61, "tensor": [[5.33, 0, 0], [0, 5.33, 0], [0, 0, 3.15]]}, {"site": "Bi2", "mean": 4.55, "tensor": [[4.81, -0.12, 0], [0.12, 4.81, 0], [0, 0, 4.04]]}, {"site": "Zn1", "mean": 2.62, "tensor": [[2.52, 0.03, 0], [-0.03, 2.52, 0], [0, 0, 2.82]]}, {"site": "Zn2", "mean": 2.69, "tensor": [[2.62, 0.11, 0], [-0.11, 2.62, 0], [0, 0, 2.83]]}, {"site": "O1", "mean": -2.4, "tensor": [[-2.09, 0.17, -0.45], [0.06, -2.88, 0.22], [-0.54, -0.06, -2.22]]}, {"site": "O2", "mean": -2.42, "tensor": [[-2.62, 0.58, 0.19], [0.71, -2.59, 0.52], [0.07, 0.58, -2.06]]}], "infrared_active_frequencies_cm-1": [93, 118, 139, 142, 171, 172, 207, 244, 257, 291, 292, 338, 385, 439, 443, 510, 523, 579], "permittivity_that_each_adds": [0.48, 2.39, 0.09, 1.35, 3.79, 1.07, 2.68, 5.17, 1.37, 0.06, 1.23, 0.13, 0.57, 0.2, 0.15, 0.09, 0.18, 0.02], "other_optical_frequencies_cm-1": [], "highest_polar_longitudinal_frequency_cm-1": 587}, "structure": {"cell": {"a": 5.568, "c": 14.167}, "sites": [["Bi", "3a", 0, 0, 0], ["Bi", "3a", 0, 0, 0.2759], ["Zn", "3a", 0, 0, 0.4895], ["Zn", "3a", 0, 0, 0.771], ["O", "9b", 0.0138, 0.3126, 0.8756], ["O", "9b", 0.0292, 0.6181, 0.0458]], "relaxed_in": "r²SCAN", "starting_structure": "a calculated one from the Alexandria database"}, "ground_state": {"method": "r²SCAN", "program": "dft", "energy_above_hull_meV_per_atom": 116, "magnetic_order": "none"}, "notes_on_the_results": {"notes": ["The k-mesh may be coarse for the vibrations. It wasn't refined further, since a small error in their forces would change the static permittivity by under 4%.", "The least direct gap is only 1.46 eV in r²SCAN, whose gaps are usually too narrow, and spin–orbit coupling is left out, so the electronic permittivity and the figures that follow from it may be far off.", "Of the 21.0 that the ions add to the mean permittivity, 5.17 comes from the vibration at 244 cm⁻¹ (kinetic energy 71% O and 22% Bi), 3.79 from that at 171 cm⁻¹ (70% Zn and 24% O) and 2.68 from that at 207 cm⁻¹ (64% O and 35% Zn). The lowest vibration that adds 0.1 or more is at 93 cm⁻¹ (82% Bi and 14% Zn), and adds 0.48. The polar vibrations' mean frequency, weighted by what each adds and taken over inverse squares, is 179 cm⁻¹.", "The lowest optical vibration's kinetic energy is 82% Bi and 14% Zn, and the highest one's 99% O.", "The remaining notes are on the crystal's structure and ground state.", "Another structure of this formula, one from the Materials Project in space group P2_1/c, lies 21 meV per atom below the crystal."]}, "run_times": {"this_property": ["r²SCAN DFPT Γ-point phonons, permittivity and Born charges with their ground state (10 atoms, 6×6×6 k-mesh, further k-points of its own for the field's response): 31 s on 16 vCPUs (AMD EPYC)."]}}